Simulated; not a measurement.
{"formula": "Ca5(O2)(PO4)3", "space_group": "P6_3/m", "property": "Bader charges", "method": {"name": "r²SCAN, with Bader's analysis of the density", "program": "our DFT code", "known_error": "In our tests on over 100 crystals, our DFT code's and VASP's mean charges of an element differed by 0.01 e in the median, and by about 0.3 e at most, in perchlorates, where our DFT code's match a calculation with all the electrons."}, "notes": ["Sites are numbered by element in the order of the structure's list, and are given only where an element's atoms differ by 0.05 e or more.", "A Bader charge is not an oxidation state: in a salt it's usually smaller, and in an alloy it also counts how the atoms share the space.", "Our own script averages the atoms' charges, and gives any maximum of the density on a bond between two like atoms of a non-metal or metalloid to those atoms.", "Electrons between the atoms, as in an electride, count as an atom's unless the density has a maximum there.", "The remaining notes are on the crystal's structure and ground state.", "r²SCAN can give a metal moments that are too large, or that the real one lacks, and can choose the wrong order."], "caution": "The crystal's structure or ground state is in some doubt; see the notes after the results.", "structure": {"cell": {"a": 9.424, "c": 6.892}, "sites": [["Ca", "4f", "1/3", "2/3", 0.0014], ["Ca", "6h", 0.0026, 0.2501, 0.25], ["P", "6h", 0.4018, 0.3706, 0.25], ["O", "4e", 0, 0, 0.095], ["O", "6h", 0.1554, 0.6691, 0.25], ["O", "6h", 0.5321, 0.1236, 0.25], ["O", "12i", 0.0871, 0.3465, 0.5695]], "relaxed_in": "r²SCAN", "starting_structure": "a guess, made by putting other elements into another crystal's structure, and relaxing or resizing it with learned potentials"}, "values": {"mean_charges_e": {"Ca": 1.66, "P": 3.87, "O": -1.42}, "charges_of_unlike_sites_e": {"O1": -0.42, "O2": -1.59, "O3": -1.59, "O4": -1.59}, "mean_basin_volumes_Å3": {"Ca": 11.7, "P": 2.8, "O": 14.1}}, "ground_state": {"method": "r²SCAN", "program": "our DFT code", "energy_above_hull_meV_per_atom": 4, "magnetic_order": "ferromagnetic", "kind_of_order_is_decided_in_this_method": false}, "notes_on_the_results": {"notes": ["The remaining notes are on the crystal's structure and ground state.", "The magnetic order is undecided, since the lowest states are too close to rank with confidence.", "The crystal's O₂ or O₃ groups have unpaired electrons, which r²SCAN spreads into a band. The superoxides of K, Rb and Cs are really insulators (Kováčik et al., 2012, arXiv:1206.1423), and this crystal may well be one too."]}, "run_times": {"this_property": ["Our DFT code, r²SCAN single point with Bader charges (44 atoms, 288 k-points, spin-polarised): 1.9 min on 16 vCPUs (AMD EPYC)."]}}